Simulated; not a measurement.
{"formula": "MgCd3Cl8", "space_group": "R-3m", "property": "spin–orbit splittings at the band edges", "method": {"name": "r²SCAN with spin–orbit coupling", "program": "dft", "known_error": "In our tests on 11 semiconductors with no atom heavier than tellurium, r²SCAN's split-off energies were typically 5% under the measured ones (in Carrier and Wei, arXiv:cond-mat/0403409), while its gaps are usually too narrow, and its spin splittings have had only one test against measurement (Sakano et al., arXiv:1205.3005)."}, "notes": ["The bands, and so the gap, were made self-consistent with spin–orbit coupling, with no atom moved.", "The crystal has an inversion, which with time reversal keeps every level twofold, so no band's spins are split.", "The remaining notes are on the crystal's structure and ground state.", "The gap of a halide in r²SCAN+rVV10 is typically 25 to 35% too narrow, by our tests."], "values": {"r²SCAN_gap_without_the_coupling_eV": 4.35, "r²SCAN_gap_with_the_coupling_eV": 4.34, "valence_top_at": "Γ", "conduction_bottom_at": "Γ", "valence_spin_splitting_meV": 0, "valence_spin_splitting_coefficient_α_eV_Å": 0, "conduction_spin_splitting_meV": 0, "conduction_spin_splitting_coefficient_α_eV_Å": 0}, "structure": {"cell": {"a": 7.57, "c": 17.491}, "sites": [["Mg", "3a", 0, 0, 0], ["Cd", "9e", 0.5, 0, 0], ["Cl", "6c", 0, 0, 0.251], ["Cl", "18h", 0.16, 0.84, 0.0807]], "relaxed_in": "r²SCAN+rVV10", "starting_structure": "a calculated one from the Alexandria database"}, "ground_state": {"method": "r²SCAN+rVV10", "program": "dft", "energy_above_hull_meV_per_atom": 7, "magnetic_order": "none"}, "notes_on_the_results": {"notes": ["Without the coupling, neither edge is a threefold level that lies clear of the other bands, so no split-off energy is given.", "The remaining notes are on the crystal's structure and ground state.", "The crystal's relaxation began in space group C2/m with 12 atoms in the primitive cell, and ended within 0.03 Å of the higher symmetry of space group R-3m."]}, "run_times": {"this_property": ["r²SCAN single point, 2 runs (12 atoms): 8 s (50 k-points) and 11 s (5×5×5 k-mesh) on 4 vCPUs (AMD EPYC).", "r²SCAN single point with band energies, 2 runs (12 atoms, 50 k-points): 12 s (bands at 18 k-points) and 16 s (bands at 32 k-points) on 4 vCPUs (AMD EPYC).", "r²SCAN+SOC single point with band energies (12 atoms, 50 k-points, with a search for the band edges over many further k-points): 8 s on 16 vCPUs (AMD EPYC).", "Together these used 5.3 vCPU-minutes."]}}